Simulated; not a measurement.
{"formula": "Zn2SnO4", "space_group": "P4_122", "property": "point defect", "of": {"defect": "Al on Sn's site"}, "method": {"name": "r²SCAN supercell at one k-point, searched from several starting structures in PBEsol, relaxed in VASP, given its energies by single points in our DFT code, corrected for its size, and set against HSE06's band edges, with VASP's changes of energy in a larger supercell of 280 atoms", "program": "VASP 6.6.1 for the supercells' structures, with our DFT code for their energies, our DFT code for the band edges and the permittivity, and pydefect 0.10.1 for the correction", "known_error": "Twenty-four acceptors' levels were 0.26 eV from measured ones on average, and mostly too deep; formation energies were 0.5 eV off for Schottky and Frenkel pairs, nearly all in halides, and a like calculation of neutral oxygen vacancies was 0.8 eV off; those tests had no larger supercell, with which 21 acceptors' error fell from 0.22 to 0.16 eV. All those tests but the oxygen vacancies' had VASP's energies for the supercells, and not our DFT code's. The cells weren't relaxed again in our DFT code, which would usually change the energies only slightly."}, "notes": ["The remaining notes are on the crystal's structure and ground state.", "The gap of an oxide of Zn, Cd, In or tetravalent Sn in r²SCAN is often half the real one."], "caution": "Some of these results are doubtful; see the notes after them.", "structure": {"cell": {"a": 6.133, "c": 8.615}, "sites": [["Zn", "4a", 0, 0.2249, 0], ["Zn", "4c", 0.2538, 0.2538, 0.375], ["Sn", "4b", 0.5, 0.234, 0], ["O", "8d", 0.0102, 0.2554, 0.7561], ["O", "8d", 0.2574, 0.4776, 0.9901]], "relaxed_in": "r²SCAN", "starting_structure": "a calculated one from the Alexandria database"}, "values": {"host_band_gap_eV": 3.26, "stable_charges": [1, 0, -1], "transition_levels": [{"charges": "+1/0", "above_valence_band_eV": 0.59, "below_conduction_band_eV": 2.66}, {"charges": "0/-1", "above_valence_band_eV": 1.25, "below_conduction_band_eV": 2.01}], "formation_energy_with_fermi_level_at_valence_band_top_eV": {"+1": 1.22, "0": 1.81, "-1": 3.07}, "formation_energy_with_fermi_level_in_mid_gap_eV": 1.44, "growth_for_these_energies": {"favours_the_defect": "most", "chemical_potentials_from_elements_at_0_K_eV": {"Al": -6.85, "Sn": -3.41}, "in_equilibrium_with": ["the phases into which the crystal would decompose, in its place", "O₂ gas at 1000 K and 1 bar", "solid ZnO from the Materials Project", "solid ZnAl₂O₄ from the Materials Project"]}, "unpaired_electrons": {"+1": 0, "0": 1, "-1": 0}}, "ground_state": {"method": "r²SCAN", "program": "our DFT code", "energy_above_hull_meV_per_atom": 8, "magnetic_order": "none"}, "notes_on_the_results": {"notes": ["Charges from +1 to −1 were calculated, in a supercell of 112 atoms whose images lie 12.2 Å apart. There, at one mean-value k-point, away from Γ, VASP relaxed 16 defect structures with PBEsol, and then, with r²SCAN, the best at each charge that the defect held. A relaxation stops, often at its first step in the second functional, once it is predicted to gain under 4 meV more in the first or 8 meV in the second, and that gain is counted. One that runs out of steps may have up to 50 meV left. The size correction (after Kumagai and Oba) uses a static permittivity of 11.0.", "Aligned by the mean electrostatic potential, HSE06's valence-band top lies 0.96 eV below r²SCAN's, and its conduction-band bottom 0.29 eV above r²SCAN's, whose gap is 2.01 eV with the supercell's settings. These values leave out spin–orbit coupling, which hardly changes the ground state's gap. Unless it is said below, a deep level stays put while those edges move, so its depth changes by that edge's shift.", "The formation energies and levels are from single points in our DFT code with r²SCAN, at the same k-point, on the structures that VASP relaxed: the perfect cell's and the defect's at charges of +1, 0 and −1, and also as the trapped hole distorts it. The elements' energies are our DFT code's too, as the chemical potentials are. The structures, the spins, the orbitals that decide which states count, the changes in the larger supercell and the relaxation that follows a capture are VASP's. So are r²SCAN's own gap and band edges above, and the energy by which the perfect crystal traps a carrier, which therefore compares only roughly with the energies here.", "With r²SCAN, VASP also relaxed the states that are stable or nearly so in a larger supercell, of 280 atoms whose images lie 16.2 Å apart, and corrected them likewise. That changed their energies by −0.01 eV at +1, −0.02 eV at 0, +0.01 eV at 0 with the hole trapped, +0.01 eV at 0 with the hole trapped in another way and −0.05 eV at −1. The results include those changes, while the structures, the relaxation that follows a capture and any other state's energy are the first cell's. Counting from the valence-band top, the first cell alone gave (+1/0) at 0.61 eV; (0/−1) at 1.27 eV.", "At a charge of −1, it has 6 O at 1.89 to 2.00 Å, where Sn had 6 O at 2.03 to 2.11 Å. At a charge of 0, with one unpaired electron and 40% of the atoms' spin on two O, it has 6 O at 1.91 to 1.97 Å, where Sn had 6 O at 2.03 to 2.11 Å. At a charge of +1, it has 6 O at 1.85 to 1.95 Å, where Sn had 6 O at 2.03 to 2.11 Å, and lies 0.3 Å off the site, and 2 O atoms have moved 0.7 Å off their sites.", "These energies put the crystal 8 meV per atom above its competing phases of other formulas, which is within the functional's error, so it is taken as level with them, which narrows the chemical potentials' range or fixes them.", "The following capture's numbers are only for information, and aren't settled, since its level may in truth be shallow. At a charge of 0 the defect can capture an electron from the conduction-band bottom, which frees 2.01 eV. The atoms then move, by 1.0 amu^½ Å in mass-weighted distance, and give 0.41 eV to phonons, so the emission peaks at 1.60 eV. Of that relaxation, 0.25 eV is the correction for the cell's size, mostly for the ions' polarisation beyond it. The motion and its forces are only those within the cell. By the forces that set off that motion, the phonons' mean energy is 59 meV, and so the Huang–Rhys factor is 6.9. That makes the band 0.37 eV wide at half its height in the cold, and 0.40 eV at 300 K. The two states' parabolas cross 1.6 eV up, which is the classical barrier to capture without light. Any error in HSE06's gap passes into these energies.", "O₂ is taken as no richer than at 1000 K and 1 bar, and all else is at 0 K. With the Fermi level less than 0.19 eV below the conduction-band bottom its energy is below zero, so it would form until it had pushed the Fermi level back.", "The level (+1/0) lies inside r²SCAN's own valence band, and would leave the gap if it moved with that edge to HSE06's. The depth of the level (0/−1) is nearly all the valence-band top's move to HSE06's and the size correction, so it may in truth be shallow. By this method, the last hole at a charge of +1 is bound hardly more deeply, if at all, than one that traps itself in the perfect crystal, which gains 0.42 eV with its self-interaction avoided. So it may belong or pass to the host, and that charge may not be stable. This Al has no valence electron left to give once the defect's charge is −1, so at +1 the further holes are on the host's atoms, some of which may have formed a new bond. Only the nearest neighbours are listed, so longer bonds may be left out. HSE06 often makes so wide a gap too narrow, by a few tenths of an eV or, in the widest, by over 2 eV, so levels may lie further from one edge or both than is given, and one just inside the true gap may be missed. The edges' error also passes into the formation energies of charged states, and of those with a shallow or localised carrier."]}, "run_times": {"this_property": ["Our DFT code, HSE06 single point with band energies (28 atoms, 32 k-points, bands at 2 k-points): 2.3 min on 16 vCPUs (AMD EPYC).", "Our DFT code, r²SCAN single point with band energies, 2 runs (28 atoms, 64 k-points): 20 s (bands at 4 k-points) and 29 s (bands at 14 k-points) on 4 vCPUs.", "Our DFT code, r²SCAN DFPT Γ-point phonons, permittivity and Born charges with their ground state (28 atoms, 54 k-points, further k-points of its own for the field's response): 2.7 min on 16 vCPUs (AMD EPYC).", "pydefect, finite-size charge corrections, 31 runs: 2 to 5 s each on 4 vCPUs, summing to 86 s.", "Our DFT code, r²SCAN single point, 5 runs (112 atoms, 1 k-point): from 27 s to 2.7 min (spin-polarised) on 4 vCPUs (Intel Xeon), summing to 9.3 min.", "Its runs, timed or not, include those on the perfect crystal, and any on an element, but not those behind its hull of competing phases."]}}